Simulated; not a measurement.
{"formula": "Ni3Al5", "space_group": "C2/c", "property": "optical response and colour of a metal", "method": {"name": "r²SCAN", "program": "dft", "known_error": "In our tests on 21 metals, its reflectance near 633 nm missed the measured one by 4 percentage points in the median, but by 19 to 28 in copper, TiN and AuAl₂, and in an earlier test by 38 in VN."}, "notes": ["The spectrum is that of independent particles, without local fields or spin–orbit coupling. The free electrons' damping isn't calculated, but taken as 0.1 eV. The transitions between bands are smeared by 0.1 eV, and their lifetimes, which would smooth peaks and dips, are left out.", "A reflectance is a flat surface's at normal incidence, and the colour is that of its mirror reflection in daylight. They and ε are means over polarisations. The film is free-standing and has that mean ε, and the sunlight is AM1.5G. The sphere is far smaller than the wavelength, and a value for a range is a mean over photon energy.", "The lowest plasmon is taken as the first energy at which ε₁ rises through zero with an ε₂ under 2, or under 5 if that zero is sharp. The strongest peak of energy loss can lie far higher. Over 8 eV ε₁ often grazes zero, so the plasmon can be many eV wide, and another zero could have counted. Its energy hasn't been tested against measurement."], "values": {"unscreened_plasma_energy_of_free_electrons_eV": 4.51, "least_unscreened_plasma_energy_over_polarisations_eV": 4.0, "polarisation_of_plasmon_and_onset": "in the direction in which the crystal conducts best", "lowest_plasmon_eV": 17.98, "interband_onset_eV": null, "reflectance_percent": {"450 nm": 55, "550 nm": 60, "633 nm": 61, "650 nm": 61}, "permittivity_at_633_nm": {"ε1": -3.1, "ε2": 28}, "interband_ε2": {"0.5 eV": 66, "0.75 eV": 32, "1 eV": 24, "1.25 eV": 30, "1.5 eV": 33, "2 eV": 27, "3 eV": 15, "5 eV": 12}, "plasmonic_quality_−ε1/ε2_at_633_nm": 0.11, "colour_CIELAB": {"L*": 82, "a*": -1, "b*": 4, "C*": 4}, "sunlight_absorbed_by_an_opaque_piece_percent": 39, "daylight_through_a_10_nm_film_percent": 18, "width_of_hyperbolic_range_eV": 0.0, "absorption_of_a_small_sphere_in_water_um2_per_um3": {"400 to 700 nm": 13, "700 to 1350 nm": 4.3}, "mean_interband_ε2_from_800_to_2500_nm": 32}, "structure": {"cell": {"a": 9.891, "b": 9.115, "c": 4.999, "beta": 113.63}, "sites": [["Ni", "4e", 0, 0.0175, 0.25], ["Ni", "8f", 0.1414, 0.3152, 0.5517], ["Al", "4e", 0, 0.5246, 0.25], ["Al", "8f", 0.1059, 0.2123, 0.0384], ["Al", "8f", 0.2221, 0.0573, 0.6894]], "relaxed_in": "r²SCAN", "starting_structure": "a calculated one from the Alexandria database"}, "ground_state": {"method": "r²SCAN", "program": "dft", "energy_above_hull_meV_per_atom": 114, "magnetic_order": "none"}, "notes_on_the_results": {"notes": ["The free electrons' plasma energy is 4.51 eV (4.8 at 49° from a, 4.7 along b and 4.0 at 25° from c). The plasmon is given for light polarised in the direction in which the crystal conducts best. That polarisation's ε₁ first rises through zero at 1.06 eV, but with an ε₂ of 27 that is too damped to count as a plasmon. The lowest zero that is sharp, or has little loss, is the plasmon at 17.98 eV.", "Up to 8 eV, the mean ε₂ of the transitions between bands has local peaks of 34 at 1.6 eV and 16 at 4.4 eV. For light polarised in the direction in which the crystal conducts best, the ε₂ of the transitions between bands is already over 1 at 0.3 eV, the lowest energy that is looked at, so no onset is given. A clear window, in which it stays under 1 just above the plasmon, is looked for only where the plasmon lies under 5 eV.", "At 633 nm, by axis, ε is −9.8 + 30i at 52° from a, −1.5 + 25i along b and 2.1 + 28i at 29° from c. Depending on the polarisation, the reflectance runs from 58 to 66%, a contrast of 7 points by the unrounded values.", "The absorption of a small sphere of it in water has no strong, clear peak between 0.5 and 5 eV, but rises to 44 μm² per μm³ by 5 eV. The sphere's plasmon needs ε₁ near −3.5 and a small ε₂.", "From 3.53 eV to 4.45 eV, ε₁ is negative for one polarisation and positive for another, and that is the widest of several such stretches. But to count as hyperbolic it has to be larger in size than ε₂ in both, and no such range is 0.05 eV wide. Within that stretch it comes nearest at 4.16 eV, where ε is −1.9 + 14i along b and 2.4 + 14i at 4° from c."]}, "run_times": {"this_property": ["r²SCAN single point with independent-particle optics (16 atoms, 320 k-points, 167 bands, k·p interpolation between the k-points): 1.8 min on 16 vCPUs (Intel Xeon)."]}}